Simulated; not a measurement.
{"formula": "Ca2Pt4Sn3", "space_group": "Cmce", "property": "orbital make-up of the electronic states", "method": {"name": "r²SCAN, with Löwdin's projections of the states", "program": "our DFT code", "known_error": "In our tests on 61 crystals, our DFT code and VASP agreed within 0.05 eV on a centre and 1 point on a share nine times in ten, but another choice of orbitals often changes a share by 10 to 60% of itself, and typically moves a centre by 0.1 eV, or by 0.3 for an early metal's d and 0.7 for a metal's p."}, "notes": ["Our DFT code projects the states on free atoms' orbitals, made orthogonal by Löwdin's method, and our own script averages over energy, so counts and shares are approximate.", "A shell's centre is the mean energy of the middle 80% of its filled states, over all its element's atoms, and its marks are the means around their 10% and 90% points. Its count includes its share of the bonds, so a formally empty shell has one too.", "Energies are from the Fermi level, and states are counted down to −12 eV, or −17 for Sn 5s and Sn 5p. A shell may have gaps between its marks, so its centre is a mean and needn't be a level. Weight in a distant band can pull a mark far out, and the centre too.", "Densities of states are of both spins, and are converged to about 5%, except beside narrow peaks and in dips. Those at the Fermi level are averaged over about 0.1 eV, so beside a steep edge they take in its tail.", "The rest of the states lies in shells that aren't named, such as most elements' outer s, or in no orbital, as between the atoms. Most metals' empty p shells aren't projected on, so their neighbours' counts and shares take in part of that weight.", "The empty d shell of Ca is projected on for the shares, and not for the counts.", "The d shell of Ca is wide enough to take in part of the neighbours' states, so its weight at the Fermi level can be too high.", "These states are calculated without spin–orbit coupling, which would split Pt 5d and Sn 5p."], "structure": {"cell": {"a": 6.053, "b": 16.424, "c": 7.447}, "sites": [["Ca", "8f", 0, 0.0959, 0.4055], ["Pt", "8e", 0.25, 0.4275, 0.25], ["Pt", "8f", 0, 0.1695, 0.0209], ["Sn", "4a", 0, 0, 0], ["Sn", "8e", 0.25, 0.26, 0.25]], "relaxed_in": "r²SCAN", "starting_structure": "a calculated one from the Alexandria database"}, "values": {"filled_shells": {"Pt 5d": {"electrons_per_atom": 9.2, "centre_eV": -3.48, "lower_mark_eV": -5.1, "upper_mark_eV": -2.0}, "Sn 5s": {"electrons_per_atom": 1.5, "centre_eV": -8.08, "lower_mark_eV": -10.3, "upper_mark_eV": -2.2}, "Sn 5p": {"electrons_per_atom": 2.9, "centre_eV": -3.76, "lower_mark_eV": -6.9, "upper_mark_eV": -0.6}}, "states_at_the_fermi_level_per_eV_per_atom": 0.44, "mean_states_per_eV_per_atom_in_ranges_from_the_fermi_level": {"−1.5 to 0 eV": 0.41, "−0.3 to 0 eV": 0.41, "0 to 0.3 eV": 0.41, "0 to 1.5 eV": 0.36}, "shares_at_the_fermi_level_percent": {"Sn 5p": 32, "Pt 5d": 31, "Ca 3d": 13, "Sn 5s": 6, "the rest": 17}, "states_at_the_fermi_level_per_eV_per_atom_of_its_element": {"Ca 3d": 0.26, "Pt 5d": 0.31, "Sn 5s": 0.082, "Sn 5p": 0.42}}, "ground_state": {"method": "r²SCAN", "program": "our DFT code", "energy_above_hull_meV_per_atom": 43, "magnetic_order": "none"}, "notes_on_the_results": {"notes": ["Within 1.5 eV of the Fermi level the density of states, per eV and atom and averaged over about 0.1 eV, is highest (0.46) at −0.35 eV. Within 1.5 eV of the Fermi level it is lowest (0.27) at +1.40 eV."]}, "run_times": {"this_property": ["Our DFT code, r²SCAN single point with density of states, 2 runs (18 atoms, 180 k-points, 1,296-point k-mesh for the density of states): 78 to 83 s each on 16 vCPUs (AMD EPYC).", "Of these, the runs added for the analysis of the shells (methods run: r²SCAN) used 21 vCPU-minutes.", "Of these, the runs added for the analysis of the Fermi level (methods run: r²SCAN) used 22 vCPU-minutes.", "A calculation may also rest on runs that weren't added for it."]}}